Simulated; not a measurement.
{"formula": "Rh2WIn", "space_group": "P4/mmm", "property": "Bader charges", "method": {"name": "r²SCAN, with Bader's analysis of the density", "program": "our DFT code", "known_error": "In our tests on over 100 crystals, our DFT code's and VASP's mean charges of an element differed by 0.01 e in the median, and by about 0.3 e at most, in perchlorates, where our DFT code's match a calculation with all the electrons."}, "notes": ["A Bader charge is not an oxidation state: in a salt it's usually smaller, and in an alloy it also counts how the atoms share the space.", "Our own script averages the atoms' charges, and gives any maximum of the density on a bond between two like atoms of a non-metal or metalloid to those atoms.", "Electrons between the atoms, as in an electride, count as an atom's unless the density has a maximum there.", "The values leave out spin–orbit coupling."], "values": {"mean_charges_e": {"Rh": -0.67, "W": 0.84, "In": 0.51}, "mean_basin_volumes_Å3": {"Rh": 16.4, "W": 13.9, "In": 15.3}}, "structure": {"cell": {"a": 2.864, "c": 7.57}, "sites": [["Rh", "2g", 0, 0, 0.2368], ["W", "1c", 0.5, 0.5, 0], ["In", "1d", 0.5, 0.5, 0.5]], "relaxed_in": "r²SCAN", "starting_structure": "a calculated one from the Alexandria database"}, "ground_state": {"method": "r²SCAN", "program": "our DFT code", "energy_above_hull_meV_per_atom": 64, "magnetic_order": "none"}, "run_times": {"this_property": ["Our DFT code, r²SCAN single point with Bader charges (4 atoms, 3,380 k-points): 19 s on 4 vCPUs (AMD EPYC)."]}}